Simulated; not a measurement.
{"formula": "TlMnP3O9", "space_group": "Pnma", "property": "refractive index and optical absorption", "method": {"name": "r²SCAN+U by independent particles, moved to HSE06's gap, without excitons, local fields, phonons or spin–orbit coupling", "program": "dft", "known_error": "We have no test on magnets, and in our tests on 54 other crystals with direct gaps over 1.2 eV, it missed the refractive index measured below the gap by 3% on average."}, "notes": ["In a magnet one shift for all transitions is crude, and those within an ion's own shell, which colour many such crystals, are missing. If p, d or f levels of Tl form a band edge, spin–orbit coupling mixes them, which can brighten a weak or forbidden transition, though not one that parity forbids, and can shrink the spread between polarisations.", "Spin–orbit coupling, which is left out, narrows the band gap by an estimated 0.28 eV, and may move the onsets by as much.", "The onsets share the error of HSE06's gap. In our tests on 44 magnetic insulators of 3d metals, HSE06 missed the measured gap, mostly an edge of absorption, by 0.7 eV on average, and was usually too wide.", "Coordinates of k are in the reciprocal axes of the conventional cell.", "The remaining notes are on the crystal's structure and ground state.", "In our tests on oxides of divalent Mn or Ni, the gap in r²SCAN with a U was mostly too narrow, by up to 1.8 eV.", "With spin–orbit coupling a gap in r²SCAN+U is usually too narrow, so it needn't be nearer the real one than the gap without.", "r²SCAN+U can choose the wrong magnetic order, or give one to a crystal that really has none."], "caution": "The crystal's structure or ground state is in some doubt; see the notes after the results.", "values": {"refractive_index_at_long_wavelengths": 1.64, "electronic_permittivity": 2.68, "refractive_index_at_589_nm": 1.66, "refractive_index_at_589_nm_by_polarisation": {"along a": 1.67, "along b": 1.64, "along c": 1.66}, "birefringence_at_long_wavelengths": 0.025, "birefringence_at_589_nm": 0.026, "abbe_number": 52, "onset_of_direct_absorption_at_1_per_μm_eV": 5.34, "onset_above_band_gap_eV": 0.09, "onset_of_direct_absorption_at_10_per_μm_eV": 6.9, "direct_absorption_at_589_nm_per_μm": 0, "efficiency_of_an_ideal_solar_cell_0.5_μm_thick_by_direct_absorption_percent": 0.0}, "structure": {"cell": {"a": 9.478, "b": 7.361, "c": 12.226}, "sites": [["Tl", "4c", 0.0896, 0.25, 0.0777], ["Mn", "4c", 0.4861, 0.25, 0.7176], ["P", "4c", 0.205, 0.25, 0.5447], ["P", "8d", 0.2466, 0.0472, 0.3493], ["O", "4c", 0.1031, 0.25, 0.6353], ["O", "4c", 0.2896, 0.25, 0.3117], ["O", "4c", 0.3607, 0.25, 0.5657], ["O", "8d", 0.118, 0.051, 0.8698], ["O", "8d", 0.143, 0.5265, 0.2703], ["O", "8d", 0.169, 0.0819, 0.4643]], "relaxed_in": "r²SCAN+U (U = 1.7 eV on Mn)", "starting_structure": "a calculated one from the Materials Project"}, "ground_state": {"method": "r²SCAN+U", "program": "dft", "energy_above_hull_meV_per_atom": 0, "magnetic_order": "antiferromagnetic", "kind_of_order_is_decided_in_this_method": false}, "notes_on_the_results": {"notes": ["Every transition is moved up by 0.98 eV, which makes the least direct gap 5.26 eV, as in HSE06. That is also its band gap, to within 0.02 eV.", "The transition across r²SCAN+U's least direct gap, at the zone-boundary point k = (0.5, 0, 0.5), is forbidden or nearly so: its Kane energy 2|p|²/m is under 0.01 eV. The first transition at that point whose mean Kane energy is 1 eV or more lies 1.59 eV higher.", "Some polarisation reaches 1 per μm at 5.33 eV, and at 5.57 eV all of them do, a spread of 0.23 eV. By axis, it is first reached at 5.57 eV along a, 5.34 eV along b and 5.33 eV along c.", "Up to 12 eV, the mean ε₂, smoothed by 0.1 eV, has peaks of 2.7 at 8.6 eV and 2.6 at 10.9 eV.", "The remaining notes are on the crystal's structure and ground state.", "The magnetic order is undecided, since the lowest states are too close to rank with confidence.", "The ground state's band edges weren't searched for again with spin–orbit coupling, so its gap with that may be too wide."]}, "run_times": {"this_property": ["HSE06 single point with band energies (56 atoms, 8 k-points, bands at 4 k-points, spin-polarised): 72 s on 32 vCPUs (AMD EPYC).", "r²SCAN+U single point with independent-particle optics (56 atoms, 54 k-points, 391 bands, k·p interpolation between the k-points, spin-polarised): 4.0 min on 16 vCPUs (AMD EPYC).", "r²SCAN+U single point with independent-particle optics (56 atoms, 54 k-points, 1 k-point for the optics, 119 empty bands, spin-polarised): 2.9 min on 16 vCPUs (AMD EPYC).", "Together these used 2.5 vCPU-hours."]}}